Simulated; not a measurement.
{"formula": "Ba8NiPd2", "space_group": "C2/m", "property": "electric field gradients and quadrupole couplings", "method": {"name": "r²SCAN+rVV10", "program": "our DFT code", "known_error": "These runs use our DFT code's usual PAW data, as the ground state did."}, "notes": ["The gradients are for atoms at rest. Vzz is the tensor's principal value of largest size. A coupling is the size of eQVzz/h, for the isotope's tabulated quadrupole moment Q (Stone, IAEA, INDC(NDS)-0833, 2021). A site's number counts its element's sites in the structure's order.", "The gradients are those of the magnetic state, whose order, uneven filling of the orbitals or slight distortion can give a site a gradient or an asymmetry that the structure's symmetry forbids. Where it makes a site's atoms differ, the largest is given. An NQR line leaves out the hyperfine field of that order, which would split it.", "The remaining notes are on the crystal's structure and ground state.", "r²SCAN+rVV10 can give a metal moments that are too large, or that the real one lacks, and can choose the wrong order."], "caution": "Some of these results are doubtful; see the notes after them.", "structure": {"cell": {"a": 14.916, "b": 8.297, "c": 8.369, "beta": 88.3}, "sites": [["Ba", "4i", 0.1995, 0, 0.1135], ["Ba", "4i", 0.282, 0, 0.5943], ["Ba", "8j", 0.0326, 0.2419, 0.745], ["Ni", "2a", 0, 0, 0], ["Pd", "4i", 0.0927, 0, 0.4525]], "relaxed_in": "r²SCAN+rVV10", "starting_structure": "a calculated one from the Alexandria database"}, "values": {"sites": {"Ba1": {"Vzz_1e21_V_per_m2": 2.47, "asymmetry": 0.63, "Vzz_axis": "along b", "isotope": "137Ba", "quadrupole_coupling_size_MHz": 14.1, "highest_NQR_line_MHz": 7.5}, "Ba2": {"Vzz_1e21_V_per_m2": 4.86, "asymmetry": 0.42, "Vzz_axis": "at 84° to its shortest bond (to Pd)", "isotope": "137Ba", "quadrupole_coupling_size_MHz": 27.7, "highest_NQR_line_MHz": 14.3}, "Ba3": {"Vzz_1e21_V_per_m2": -4.67, "asymmetry": 0.12, "Vzz_axis": "at 70° to its shortest bond (to Ni)", "isotope": "137Ba", "quadrupole_coupling_size_MHz": 26.6, "highest_NQR_line_MHz": 13.4}, "Ni": {"Vzz_1e21_V_per_m2": -2.73, "asymmetry": 0.46, "isotope": "61Ni", "quadrupole_coupling_size_MHz": 10.7, "highest_NQR_line_MHz": 5.53}, "Pd": {"Vzz_1e21_V_per_m2": 7.31, "asymmetry": 0.38, "isotope": "105Pd", "quadrupole_coupling_size_MHz": 117, "highest_NQR_line_MHz": 34.1}}}, "ground_state": {"method": "r²SCAN+rVV10", "program": "our DFT code", "energy_above_hull_meV_per_atom": null, "magnetic_order": "ferromagnetic", "kind_of_order_is_decided_in_this_method": false}, "notes_on_the_results": {"notes": ["The gradient at Pd is what is left of large parts that cancel. In our repeats of gradients over 0.3 × 10²¹ V/m² that passed our other checks, our DFT code's and VASP's sizes differed by over a quarter at 3 of 36 sites of Pd.", "The gradient at Ni is less sure than the known error says. In our repeats of gradients over 0.3 × 10²¹ V/m² that passed our other checks, our DFT code's and VASP's sizes differed by over a quarter at 17 of 48 sites of Ni, against 4% of the sites of most other elements.", "At Ni and Pd, a coarser mesh of k-points may change the gradient by up to a quarter, or by 0.04 × 10²¹ V/m² where it is small.", "The remaining notes are on the crystal's structure and ground state.", "The magnetic order is undecided, since no order with opposed spins was tried.", "We don't give the energy above the hull, which is in doubt."]}, "run_times": {"this_property": ["Our DFT code, r²SCAN+rVV10 single point with electric field gradients (11 atoms, 448 k-points, spin-polarised): 5.0 min on 16 vCPUs (Intel Xeon).", "Our DFT code, r²SCAN+rVV10 single point with electric field gradients on a coarser k-mesh as a check (11 atoms, 180 k-points, spin-polarised): 4.0 min on 16 vCPUs (Intel Xeon).", "Together these used 2.4 vCPU-hours."]}}